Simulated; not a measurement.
{"formula": "CsPH", "space_group": "P1", "property": "effective masses", "method": {"name": "r²SCAN+rVV10 without spin–orbit coupling or phonons, as the bare bands' conductivity masses, averaged over each edge's carriers at 300 K", "program": "The DFT code and BoltzTraP2 26.3.1", "known_error": "We have no test on bands as narrow as its holes', whose masses depend strongly on the functional, and whose real carriers often hop as small polarons, while in our tests the electrons' masses of 12 semiconductors were 8% off HSE06's."}, "notes": ["A carrier's mass is the harmonic mean over directions.", "The distance to the next band is the least at one k-point, among the states within 0.1 eV of the edge.", "Coordinates of k are in the reciprocal axes of the conventional cell.", "The remaining notes are on the crystal's structure and ground state.", "The gap in r²SCAN+rVV10 is typically 20 to 30% too narrow, by our tests."], "values": {"electron_mass_mₑ": 0.56, "electron_masses_by_direction_mₑ": {"at 2° from a": 0.44, "at 19° from [01−1]": 0.56, "at 18° from [1−1−1]": 0.74}, "electron_density_of_states_mass_mₑ": 0.88, "effective_density_of_conduction_states_at_300_K_per_cm3": 2.1e+19, "conduction_bottom_at": "near k = (0, 0.2, 0.15)", "distance_to_the_next_conduction_band_eV": 0.75, "hole_mass_mₑ": 3.4, "hole_masses_by_direction_mₑ": {"at 17° from b": 1.7, "at 14° from [1−11]": 4.9, "at 20° from [10−1]": 16}, "hole_density_of_states_mass_mₑ": 4.1, "effective_density_of_valence_states_at_300_K_per_cm3": 2.1e+20, "valence_top_at": "zone-boundary point k = (0, 0.5, −0.5)", "distance_to_the_next_valence_band_eV": 0.21}, "structure": {"cell": {"a": 5.453, "b": 6.354, "c": 6.558, "alpha": 87.06, "beta": 65.51, "gamma": 66.42}, "sites": [["Cs", "1a", 0, 0, 0], ["Cs", "1a", 0.0396, 0.4553, 0.4811], ["P", "1a", 0.3797, 0.3757, 0.8588], ["P", "1a", 0.6812, 0.0602, 0.6202], ["H", "1a", 0.3907, 0.5539, 0.7132], ["H", "1a", 0.4971, 0.0085, 0.539]], "relaxed_in": "r²SCAN+rVV10", "starting_structure": "a calculated one from the Alexandria database"}, "ground_state": {"method": "r²SCAN+rVV10", "program": "dft", "energy_above_hull_meV_per_atom": 20, "magnetic_order": "none"}, "run_times": {"this_property": ["r²SCAN+rVV10 single point with band energies, 5 runs (6 atoms, 60 k-points): from 7 s (bands at 266 k-points) to 9 s (bands at 162 k-points) on 16 vCPUs (Intel Xeon), summing to 39 s.", "BoltzTraP2, band interpolation and Boltzmann transport (6 atoms, 3 bands, 669 irreducible k-points): 11 s on 4 vCPUs (AMD EPYC).", "Together these used 11 vCPU-minutes."]}}